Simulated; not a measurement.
{"formula": "Ni3Zn2In", "space_group": "P4/mmm", "property": "electric field gradients and quadrupole couplings", "method": {"name": "r²SCAN", "program": "our DFT code", "known_error": "In our tests on 74 crystals, 83 quadrupole couplings of various elements lay typically 10% from the measured ones, and within 25% four times in five, though small ones can be far off."}, "notes": ["The gradients are for atoms at rest. Vzz is the tensor's principal value of largest size. A coupling is the size of eQVzz/h, for the isotope's tabulated quadrupole moment Q (Stone, IAEA, INDC(NDS)-0833, 2021). A site's number counts its element's sites in the structure's order.", "Spin–orbit coupling is left out, which can move the gradients at and beside In. In our tests it moved some heavy elements' by next to nothing, and Bi's in Bi₂Se₃ by over half."], "caution": "Some of these results are doubtful; see the notes after them.", "values": {"sites": {"Ni1": {"Vzz_1e21_V_per_m2": -1.26, "asymmetry": 0.0, "isotope": "61Ni", "quadrupole_coupling_size_MHz": 4.94, "highest_NQR_line_MHz": 2.47}, "Ni2": {"Vzz_1e21_V_per_m2": -0.34, "asymmetry": 0.0, "isotope": "61Ni", "quadrupole_coupling_size_MHz": 1.33, "highest_NQR_line_MHz": 0.666}, "Zn": {"Vzz_1e21_V_per_m2": 0.47, "asymmetry": 0.0, "isotope": "67Zn", "quadrupole_coupling_size_MHz": 1.39, "highest_NQR_line_MHz": 0.416}, "In": {"Vzz_1e21_V_per_m2": -4.44, "asymmetry": 0.0, "Vzz_axis": "along c", "isotope": "115In", "quadrupole_coupling_size_MHz": 82.9, "highest_NQR_line_MHz": 13.8}}}, "structure": {"cell": {"a": 2.907, "c": 9.057}, "sites": [["Ni", "1a", 0, 0, 0], ["Ni", "2g", 0, 0, 0.3063], ["Zn", "2h", 0.5, 0.5, 0.1537], ["In", "1d", 0.5, 0.5, 0.5]], "relaxed_in": "r²SCAN", "starting_structure": "a calculated one from the Alexandria database"}, "ground_state": {"method": "r²SCAN", "program": "our DFT code", "energy_above_hull_meV_per_atom": 64, "magnetic_order": "none"}, "notes_on_the_results": {"notes": ["By Löwdin's projections, In's p orbital along the axis of Vzz holds 1.03 electrons, and the two across it 0.80 each on average. These counts move charge from anions to cations, so they compare only between sites with like neighbours, and to about 0.03 electron. In our tests such counts followed large changes of a gradient, but not always those of about 10%.", "The gradient at Ni1 and Ni2 is less sure than the known error says. In our repeats of gradients over 0.3 × 10²¹ V/m² that passed our other checks, our DFT code's and VASP's sizes differed by over a quarter at 17 of 48 sites of Ni and 12 of 44 of Ir, against 4% of all others.", "At Ni1, Ni2 and Zn, a coarser mesh of k-points may change the gradient by up to a quarter, or by 0.04 × 10²¹ V/m² where it is small."]}, "run_times": {"this_property": ["Our DFT code, r²SCAN single point with electric field gradients (6 atoms, 5,292 k-points): 13 s on 16 vCPUs (AMD EPYC).", "Our DFT code, r²SCAN single point with electric field gradients (6 atoms, 2,420 k-points): 28 s on 4 vCPUs (AMD EPYC).", "Our DFT code, r²SCAN single point (6 atoms, 1,152 k-points): 25 s on 4 vCPUs (AMD EPYC).", "Together these used 7.0 vCPU-minutes."]}}